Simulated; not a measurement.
{"formula": "Ti3Mn3SiAs2", "space_group": "P-62m", "property": "optical response and colour of a metal", "method": {"name": "r²SCAN", "program": "dft", "known_error": "In our tests on 21 metals, its reflectance near 633 nm missed the measured one by 4 percentage points in the median, but by 19 to 28 in copper, TiN and AuAl₂, and in an earlier test by 38 in VN."}, "notes": ["The spectrum is that of independent particles, without local fields or spin–orbit coupling. The free electrons' damping isn't calculated, but taken as 0.1 eV. The transitions between bands are smeared by 0.1 eV, and their lifetimes, which would smooth peaks and dips, are left out.", "A reflectance is a flat surface's at normal incidence, and the colour is that of its mirror reflection in daylight. They and ε are means over polarisations. The film is free-standing and has that mean ε, and the sunlight is AM1.5G. The sphere is far smaller than the wavelength, and a value for a range is a mean over photon energy.", "These are the figures of the magnetic order that is given, and can change much with that order. The plasma energy and colour can be far off if the moments are false.", "The lowest plasmon is taken as the first energy at which ε₁ rises through zero with an ε₂ under 2, or under 5 if that zero is sharp. The strongest peak of energy loss can lie far higher. Over 8 eV ε₁ often grazes zero, so the plasmon can be many eV wide, and another zero could have counted. Its energy hasn't been tested against measurement.", "The remaining notes are on the crystal's structure and ground state.", "r²SCAN can give a metal moments that are too large, or that the real one lacks, and can choose the wrong order.", "r²SCAN's large moments on Mn made several metals' volumes over 5% too large in our tests."], "structure": {"cell": {"a": 6.48, "c": 3.635}, "sites": [["Ti", "3f", 0.4128, 0, 0], ["Mn", "3g", 0.7556, 0, 0.5], ["Si", "1a", 0, 0, 0], ["As", "2d", "1/3", "2/3", 0.5]], "relaxed_in": "r²SCAN", "starting_structure": "a guess, made by putting other elements into another crystal's structure, and relaxing or resizing it with learned potentials"}, "values": {"unscreened_plasma_energy_of_free_electrons_eV": 2.29, "least_unscreened_plasma_energy_over_polarisations_eV": 1.97, "polarisation_of_plasmon_and_onset": "along c", "lowest_plasmon_eV": 19.76, "interband_onset_eV": null, "reflectance_percent": {"450 nm": 46, "550 nm": 52, "633 nm": 58, "650 nm": 57}, "permittivity_at_633_nm": {"ε1": 0.71, "ε2": 27}, "interband_ε2": {"0.5 eV": 42, "0.75 eV": 34, "1 eV": 31, "1.25 eV": 27, "1.5 eV": 24, "2 eV": 25, "3 eV": 12, "5 eV": 9.2}, "colour_CIELAB": {"L*": 78, "a*": 4, "b*": 7, "C*": 8}, "sunlight_absorbed_by_an_opaque_piece_percent": 47, "daylight_through_a_10_nm_film_percent": 25, "width_of_hyperbolic_range_eV": 0.0, "absorption_of_a_small_sphere_in_water_um2_per_um3": {"400 to 700 nm": 15, "700 to 1350 nm": 4.4}, "mean_interband_ε2_from_800_to_2500_nm": 31}, "ground_state": {"method": "r²SCAN", "program": "dft", "energy_above_hull_meV_per_atom": 0, "magnetic_order": "ferrimagnetic"}, "notes_on_the_results": {"notes": ["The free electrons' plasma energy is 2.29 eV (2.0 across c and 2.8 along c). The plasmon is given for light polarised along c, where the crystal conducts best. That polarisation's ε₁ first rises through zero at 0.70 eV, but with an ε₂ of 35 that is too damped to count as a plasmon. The lowest zero that is sharp, or has little loss, is the plasmon at 19.76 eV.", "Up to 8 eV, the mean ε₂ of the transitions between bands has a local peak of 9.2 at 7.1 eV. For light polarised along c, the ε₂ of the transitions between bands is already over 1 at 0.3 eV, the lowest energy that is looked at, so no onset is given. A clear window, in which it stays under 1 just above the plasmon, is looked for only where the plasmon lies under 5 eV.", "At 633 nm, depending on the polarisation, it reflects 59% across c and 55% along c, a contrast of 4 points.", "The absorption of a small sphere of it in water has no strong, clear peak between 0.5 and 5 eV, but rises to 44 μm² per μm³ by 5 eV. The sphere's plasmon needs ε₁ near −3.5 and a small ε₂.", "From 6.52 eV to 7.08 eV, ε₁ is negative for one polarisation and positive for another, and that is the widest of several such stretches. But to count as hyperbolic it has to be larger in size than ε₂ in both, and no such range is 0.05 eV wide. Within that stretch it comes nearest at 7.01 eV, where ε is 1.3 + 9.6i across c and −0.93 + 7.8i along c."]}, "run_times": {"this_property": ["r²SCAN single point with independent-particle optics (9 atoms, 1,024 k-points, 71 empty bands, k·p interpolation between the k-points, spin-polarised): 72 min on 4 vCPUs (AMD EPYC)."]}}